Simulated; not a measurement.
{"formula": "C16H15NO4S", "space_group": "P-1", "property": "spin–orbit splittings at the band edges", "method": {"name": "r²SCAN with spin–orbit coupling", "program": "dft", "known_error": "In our tests on 11 semiconductors with no atom heavier than tellurium, r²SCAN's split-off energies were typically 5% under the measured ones (in Carrier and Wei, arXiv:cond-mat/0403409), while its gaps are usually too narrow, and its spin splittings have had only one test against measurement (Sakano et al., arXiv:1205.3005)."}, "notes": ["The bands, and so the gap, were made self-consistent with spin–orbit coupling, with no atom moved.", "The crystal has an inversion, which with time reversal keeps every level twofold, so no band's spins are split.", "Coordinates of k are in the reciprocal axes of the conventional cell.", "The remaining notes are on the crystal's structure and ground state.", "In a crystal of molecules, the gap in r²SCAN+rVV10 was typically 35 to 45% narrower than by G₀W₀ in our tests."], "values": {"r²SCAN_gap_without_the_coupling_eV": 3.18, "r²SCAN_gap_with_the_coupling_eV": 3.18, "valence_top_at": "near k = (0.42, 0.42, −0.33)", "conduction_bottom_at": "zone-boundary point k = (0.5, 0.5, 0.5)", "valence_spin_splitting_meV": 0, "valence_spin_splitting_coefficient_α_eV_Å": 0, "conduction_spin_splitting_meV": 0, "conduction_spin_splitting_coefficient_α_eV_Å": 0}, "structure": {"cell": {"a": 7.637, "b": 8.492, "c": 11.044, "alpha": 84.12, "beta": 81.85, "gamma": 81.21}, "sites": [["C", "2i", 0.0163, 0.4003, 0.2017], ["C", "2i", 0.0105, 0.8913, 0.3479], ["C", "2i", 0.0292, 0.5551, 0.1509], ["C", "2i", 0.0367, 0.7635, 0.4365], ["C", "2i", 0.1203, 0.3472, 0.8866], ["C", "2i", 0.1499, 0.9197, 0.2563], ["C", "2i", 0.1456, 0.6595, 0.7844], ["C", "2i", 0.2036, 0.6681, 0.4342], ["C", "2i", 0.2235, 0.061, 0.9018], ["C", "2i", 0.2616, 0.1838, 0.4644], ["C", "2i", 0.2815, 0.4104, 0.8781], ["C", "2i", 0.2933, 0.5658, 0.8269], ["C", "2i", 0.3162, 0.825, 0.2521], ["C", "2i", 0.3413, 0.6995, 0.3436], ["C", "2i", 0.3789, 0.0858, 0.8012], ["C", "2i", 0.4622, 0.86, 0.1517], ["H", "2i", -0.0125, 0.163, 0.9826], ["H", "2i", 0.1167, 0.0318, 0.6503], ["H", "2i", 0.134, 0.3263, 0.2303], ["H", "2i", 0.1547, 0.6029, 0.1419], ["H", "2i", 0.1292, 0.0184, 0.1867], ["H", "2i", 0.1575, 0.7796, 0.7441], ["H", "2i", 0.2204, 0.5695, 0.504], ["H", "2i", 0.2544, 0.0596, 0.4503], ["H", "2i", 0.3256, 0.188, 0.5464], ["H", "2i", 0.3289, 0.177, 0.7322], ["H", "2i", 0.3404, 0.2363, 0.3852], ["H", "2i", 0.4182, 0.6134, 0.8232], ["H", "2i", 0.4081, 0.954, 0.0868], ["H", "2i", 0.4699, 0.6244, 0.3434], ["H", "2i", 0.4778, 0.8644, 0.8075], ["O", "2i", 0.0899, 0.2778, 0.4724], ["O", "2i", 0.2048, 0.9245, 0.9469], ["O", "2i", 0.3977, 0.2366, 0.071], ["O", "2i", 0.4349, 0.9439, 0.7437], ["N", "2i", 0.1055, 0.1893, 0.933], ["S", "2i", 0.4703, 0.3087, 0.9469]], "relaxed_in": "r²SCAN+rVV10", "starting_structure": "a measured one from the Crystallography Open Database"}, "ground_state": {"method": "r²SCAN+rVV10", "program": "dft", "energy_above_hull_meV_per_atom": 233, "magnetic_order": "none"}, "notes_on_the_results": {"notes": ["Without the coupling, neither edge is a threefold level that lies clear of the other bands, so no split-off energy is given.", "The remaining notes are on the crystal's structure and ground state.", "Its volume ends 5% smaller than in the measured structure from which it began. The calculation leaves out thermal and zero-point expansion."]}, "run_times": {"this_property": ["r²SCAN single point, 2 runs (74 atoms): 13 s (18 k-points) and 40 s (72 k-points) on 16 vCPUs (Intel Xeon).", "r²SCAN single point with band energies, 2 runs (74 atoms, 18 k-points): 19 s (bands at 66 k-points) and 49 s (bands at 47 k-points) on 16 vCPUs.", "r²SCAN+SOC single point with band energies (74 atoms, 18 k-points, with a search for the band edges over many further k-points): 79 s on 16 vCPUs (Intel Xeon).", "Together these used 53 vCPU-minutes."]}}